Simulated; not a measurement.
{"formula": "Ti4AuIn", "space_group": "Cmmm", "property": "relaxed structure and formation energy", "method": {"name": "r²SCAN", "program": "our DFT code", "known_error": "On alloys and other crystals with few anions or none in our tests, it missed measured formation enthalpies by 0.05 eV per atom and volumes by 1.5% on average. Its competing phases and elements may have used any of our builds. Put on one zero, their energies agreed within 0.13 meV per atom in nine of ten, but about one magnetic run in fifty ended in another state."}, "notes": ["A learned potential took the relaxation's first steps, and DFT finished it. No distortion of lower symmetry was looked for, except any that an order of spins or orbitals brings, so the crystal may be unstable against one.", "The values with spin–orbit coupling rest on a further run, with no atom moved. All the others leave it out. In our tests on six compounds, our DFT code and VASP differed by 0.01 eV per atom on average in the coupling's effect on the formation energy.", "The hull is built from a list of measured and predicted phases of these elements, in the same method. Most of those were relaxed by a learned potential and then loosely by DFT, which in a few left the potential's cell as it was.", "In our tests the cohesive energies of 22 transition metals missed by 0.4 eV per atom on average, and a compound carries its elements' errors in proportion.", "The states at the Fermi level are averaged over about 0.1 eV.", "A label such as Ti1 counts that element's sites, in the structure's order.", "The formation energy is relative to ω-Ti (lower in r²SCAN than its usual form), fcc Au and tetragonal In.", "Our list of phases has no other structure of this formula, so none was compared."], "structure": {"cell": {"a": 4.011, "b": 13.15, "c": 4.002}, "sites": [["Ti", "4i", 0, 0.3259, 0], ["Ti", "4j", 0, 0.1737, 0.5], ["Au", "2a", 0, 0, 0], ["In", "2c", 0.5, 0, 0.5]], "relaxed_in": "r²SCAN", "before_relaxation": {"source": "a calculated one from the Alexandria database", "space_group": "Cmmm", "cell": {"a": 4.032, "b": 13.121, "c": 4.041}, "sites": [["Ti", "4i", 0, 0.3257, 0], ["Ti", "4j", 0, 0.174, 0.5], ["Au", "2a", 0, 0, 0], ["In", "2c", 0.5, 0, 0.5]]}}, "values": {"formation_energy_eV_per_atom": -0.29, "energy_above_hull_meV_per_atom": 56, "cohesive_energy_eV_per_atom": 4.38, "band_gap_eV": 0.0, "states_at_fermi_level_per_eV_per_atom": 0.63, "unenhanced_sommerfeld_coefficient_mJ_per_K2_per_mol_of_atoms": 1.5, "density_g_per_cm3": 7.92, "volume_Å3_per_atom": 17.59, "magnetic_order": "none", "formation_energy_with_spin_orbit_eV_per_atom": -0.303, "band_gap_with_spin_orbit_eV": 0.0, "states_at_fermi_level_with_spin_orbit_per_eV_per_atom": 0.62, "dimensions_of_bonding": 3, "is_polar": false, "nearest_neighbours_Å": {"Au–In": 2.83, "Ti–Ti": 2.83}, "neighbours": {"Ti1": "8 Ti at 2.83 Å, 2 In at 3.04 Å and 2 Au at 3.04 Å [cuboctahedron]", "Ti2": "8 Ti (6 at 2.83 and 2 at 2.84 Å), 2 Au at 3.04 Å and 2 In at 3.04 Å [cuboctahedron]", "Au": "4 In at 2.83 Å and 8 Ti at 3.04 Å [cuboctahedron]", "In": "4 Au at 2.83 Å and 8 Ti at 3.04 Å [cuboctahedron]"}, "lowest_mixture_of_other_formulas": [{"formula": "Ti3Au", "space_group": "Pm-3n", "share_of_atoms": 0.667, "formation_energy_eV_per_atom": -0.387, "structure_is_from": "the Materials Project"}, {"formula": "TiIn", "space_group": "P4/mmm", "share_of_atoms": 0.333, "formation_energy_eV_per_atom": -0.263, "structure_is_from": "the Materials Project"}], "energy_above_that_mixture_meV_per_atom": 56}, "notes_on_the_results": {"notes": ["No lower state came from starting with parallel spins."]}, "run_times": {"relaxation_and_ground_state": ["The learned potential PET-MAD, first guess at the structure, which DFT may not use (6 atoms): 13 s on 4 vCPUs (Intel Xeon).", "Our DFT code, r²SCAN single point, 5 runs (6 atoms): from 7 s (288 k-points, light settings) to 19 s (864 k-points) on 4 vCPUs (AMD EPYC), summing to 58 s.", "Our DFT code, r²SCAN relaxation (6 atoms, 324 k-points, 7 steps): 19 s on 4 vCPUs (AMD EPYC).", "Our DFT code, r²SCAN relaxation (6 atoms, 864 k-points, 4 steps): 13 s on 16 vCPUs (AMD EPYC).", "Our DFT code, r²SCAN single point with band energies (6 atoms, 400 k-points, bands at 351 k-points): 10 s on 16 vCPUs (AMD EPYC).", "Our DFT code, r²SCAN single point with density of states (6 atoms, 192 k-points, 1,536-point k-mesh for the density of states): 11 s on 4 vCPUs (AMD EPYC).", "Our DFT code, r²SCAN+SOC single point with density of states (6 atoms, 192 k-points, 1,536-point k-mesh for the density of states): 20 s on 16 vCPUs (AMD EPYC).", "Together these used 18 vCPU-minutes."]}}